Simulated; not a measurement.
{"formula": "ScSI", "space_group": "Pmmn", "property": "the gap and the moments in a hybrid functional", "method": {"name": "a hybrid functional, starting from the crystal as relaxed in r²SCAN+rVV10", "program": "dft", "settings": {"hybrid": "r2SCAN0"}, "run_in": "r²SCAN0", "as_run": ["The DFT code calculated the crystal as relaxed in r²SCAN+rVV10, with no atom moved, in r²SCAN0, which has 25% exact exchange at every range, with the rest of exchange and correlation from r²SCAN."], "in_general": "Bands and any moments are made self-consistent in the hybrid from the ground state's magnetic order, with atoms held and without spin–orbit coupling. The less a crystal screens, the more exact exchange it needs. In our tests against 125 nonmagnetic solids' measured gaps, HSE06 was mostly nearer where PBE0 gave under 5 eV, which averaged 0.5 too wide. PBE0 was nearer above. Beyond 6.5 eV both fell short. The DFT code gives the levels and the moments, and our own scripts find the band edges among them.", "caveats": ["Spin–orbit coupling, which is left out, may narrow this gap. In our tests on 207 iodides, pooled over methods from PBE and r²SCAN to hybrids and G₀W₀, it took 0.2 eV off the gap in the median, and up to 0.5."]}, "notes": ["The DFT code calculated the crystal as relaxed in r²SCAN+rVV10, with no atom moved, in r²SCAN0, which has 25% exact exchange at every range, with the rest of exchange and correlation from r²SCAN."], "values": {"band_gap_by_r²SCAN0_in_eV": 3.55}, "structure": {"origin_choice": 2, "cell": {"a": 3.901, "b": 5.07, "c": 8.939}, "sites": [["Sc", "2a", 0.25, 0.25, 0.1122], ["S", "2b", 0.25, 0.75, 0.0767], ["I", "2b", 0.25, 0.75, 0.6512]], "relaxed_in": "r²SCAN+rVV10", "starting_structure": "a calculated one, made by putting other elements into a structure from the Materials Project or the Crystallography Open Database and relaxing it with the learned potential PET-OMat"}, "notes_on_the_results": {"notes": ["Band gap (r²SCAN0): 3.55 eV, indirect, from Γ to a point near k = (0.25, 0, 0.5). The least direct gap is 3.67 eV, at Γ. Spin–orbit coupling, which is left out, may narrow this gap. In our tests on 207 iodides, pooled over methods from PBE and r²SCAN to hybrids and G₀W₀, it took 0.2 eV off the gap in the median, and up to 0.5. r²SCAN+rVV10's own gap is 1.99 eV, from Γ to a point near k = (0.17, 0, 0.5), and its least direct gap is 2.04 eV. Here k is in the reciprocal axes of the conventional cell."]}, "run_times": {"this_calculation": ["r²SCAN0 single point with band energies (6 atoms, 64 k-points, bands at 5 k-points): 36 s on 16 vCPUs (Intel Xeon)."]}}